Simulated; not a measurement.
{"formula": "CeCoIn5", "space_group": "P4/mmm", "property": "the elastic constants, and the bulk, shear and Young's moduli", "method": {"name": "small strains, starting from the crystal as relaxed in vdW-DF3-opt2", "program": "VASP 6.6.1", "run_in": "vdW-DF3-opt2", "as_run": ["VASP strained the relaxed crystal, in vdW-DF3-opt2."], "in_general": "The cell is strained slightly along each independent direction, its atoms are relaxed, and the elastic constants are read from the stresses, in the ground state's own method and magnetic order. The moduli are Hill's means for a dense polycrystal at 0 K. They say how a perfect crystal gives at first, and nothing of when it yields or breaks. Our DFT code, VASP or ABINIT gives the forces and stresses, and our own scripts fit the constants to them. Outside our DFT code they also relax the atoms, and they correct VASP's stress for its cutoff."}, "notes": ["VASP strained the relaxed crystal, in vdW-DF3-opt2."], "structure": {"cell": {"a": 4.591, "c": 7.504}, "sites": [["Ce", "1a", 0, 0, 0], ["Co", "1b", 0, 0, 0.5], ["In", "1c", 0.5, 0.5, 0], ["In", "4i", 0, 0.5, 0.3084]], "relaxed_in": "vdW-DF3-opt2", "starting_structure": "a measured one from the Crystallography Open Database"}, "values": {"bulk_modulus_in_GPa": null, "shear_modulus_in_GPa": null, "Young's_modulus_in_GPa": null}, "notes_on_the_results": {"notes": ["Stiffness: no result. A strained cell's calculation didn't finish."]}, "run_times": {"this_calculation": ["The learned potential PET-OMat, finite-difference Hessian to precondition DFT's relaxation (7 atoms): 8 s on 4 vCPUs (AMD EPYC).", "VASP, vdW-DF3-opt2 relaxation in a fixed cell for the elastic constants, unfinished (7 atoms, 2,025 k-points, spin-polarised): 6.0 h on 16 vCPUs (Intel Xeon).", "Together these used 96 vCPU-hours."]}}